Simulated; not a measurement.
{"material": "amorphous SiO₂/largely crystalline HfO₂ with an oxide layer of 75% Zr and 25% P", "family": "dipole layers between amorphous silica and largely crystalline hafnia", "design": {"dopant": "P", "codopant": "Zr", "share": 75}, "added_cations_1e14_per_cm2": {"P": 1.81, "Zr": 5.44}, "method": "Learned potentials made this structure. NEP89 quenched the two films, and PET-MAD relaxed them, and then, with every mass set to 25 u, melted the middle of the stack at 5000 K, held it at 3200 K for 4.5 ps, cooled it to 1400 K in 9 ps and then to 100 K, and relaxed it. r²SCAN at 500 eV (PAW, Γ point, dipole correction) then relaxed it for up to 12 steps, towards 0.12 eV/Å. Atoms tagged 0 stayed where the potentials put them, and those tagged 2 moved as one body. The undoped stacks' and crystalline oxides' values were calculated beforehand in the DFT code, with the same PAW files. A threshold shift is the vacuum step of a blank, which is the same stack with a layer of HfO₂, less this stack's. In trials with P alone, no chain of bonds joined the silica to the hafnia in 3 of 16 cells. The shift of such a cell is that of two separate faces with the oxide between them, and not of a bonded gate stack.", "check_against_measurements": "This method missed its check: for six elements, differences between mean shifts were 0.32 V off, where 0.25 was allowed and predicting no change gives 0.44. That supports a large change's direction, and not its size. The other quantities are unchecked. No measured shift was compared for P. No measured shift was compared for Zr.", "limits": "There is no silicon channel, gate metal or fixed charge, and the layer was put at the interface by hand. The potentials have no explicit long-range electrostatics. PET-MAD's energies favour large dipoles more than r²SCAN's do, so it probably exaggerates differences between layers. The slab's free faces can set its gap. The melt's height is fixed by an assumed volume for each oxide, which the added thickness mostly repeats.", "note": "This is one small glass. Its step scatters from glass to glass by 0.6 to 1.2 V, depending on the layer, so only the mean of many is a prediction. A state's shares are as the DFT code divides it among the atoms, and another division would give other shares.", "zero_of_the_shifts": "The blank only adds HfO₂ to HfO₂, which should shift nothing, yet its vacuum step lies 0.26 ± 0.05 V from that of the stack with no layer, for an unknown cause. So the zero of these shifts is unsure by about that much, and those from the blank were mostly more negative than the measured ones. This layer's mean shift is negative from the blank and positive from the stack with no layer, so the calculation doesn't show which way it moves a threshold.", "threshold_shift_of_all_cells_V": {"mean": -0.114, "standard_error": 0.075, "cells": 125, "mean_from_the_stack_with_no_layer": 0.138}, "r2SCAN": {"vacuum_step_hafnia_less_silica_eV": -1.983, "slab_gap_eV": 4.053, "highest_filled_state_shares": {"O": 0.95, "Si": 0.0, "Hf": 0.03, "Zr": 0.01, "P": 0.0}, "lowest_empty_state_shares": {"O": 0.38, "Si": 0.0, "Hf": 0.57, "Zr": 0.05, "P": 0.0}, "threshold_shift_V": 0.568, "largest_force_left_eV_per_angstrom": 0.106, "dopants": {"P": {"effective_coordination_number": 3.99, "oxygen_bond_angstrom": 1.535, "share_of_its_oxygens_on_Si": 0.25, "share_of_its_oxygens_on_Hf": 0.5}, "Zr": {"effective_coordination_number": 4.66, "oxygen_bond_angstrom": 2.043, "share_of_its_oxygens_on_Si": 0.22, "share_of_its_oxygens_on_Hf": 0.57}}, "Si_O_Si_bridges": 43, "oxygens_on_one_Si": 10, "O_O_bonds": 0}, "structure_from_the_learned_potentials": {"cell_angstrom": [10.5, 10.5, 29.0], "elements": "O O O O O Si Si O Si Si Si O Si Si O O O Si O Si Si O O Si Si Si O O O O O Si O O O O O O O O Si O O O Si O O O O O O O O Si O O O Si Si O Si Si Si O Si O Si O O O O O Hf O O O Hf O Hf O O O O O O O Hf O O O Hf Hf O O O O Hf O O O O O O Hf Hf O Hf O Hf O O Hf O O Hf Hf O O Hf O Hf O Hf O Hf O Hf O O Hf O Hf O O Hf O O O O O O O Hf Hf O O Zr P O Zr O Zr Zr O O O P O O Zr O O O O O O O O Zr", "tags": "1010110000001111001011010011000100110011101000010101110010110100101101102112222212121122122122212121111111122221112221122112111222121212212112111111111111111111111111111", "positions_angstrom": [[9.685, 7.839, 10.12], [6.463, 9.793, 5.016], [7.922, 2.22, 15.852], [7.145, 3.904, 5.397], [1.497, 2.954, 16.914], [9.337, 0.94, 8.796], [5.062, 9.721, 5.854], [4.737, 3.018, 5.94], [2.286, 0.317, 5.934], [1.471, 7.931, 7.203], [6.609, 5.971, 8.289], [3.157, 4.156, 7.67], [2.828, 6.417, 10.956], [10.061, 6.396, 10.77], [1.319, 8.242, 8.765], [3.084, 6.115, 12.518], [5.326, 6.929, 7.915], [5.747, 4.28, 6.132], [0.38, 2.084, 14.512], [3.699, 2.698, 7.13], [0.389, 8.919, 9.901], [5.61, 5.249, 13.165], [3.79, 0.089, 5.298], [9.156, 6.446, 13.79], [8.681, 3.822, 5.965], [6.807, 9.943, 8.283], [10.146, 10.306, 9.592], [4.066, 7.429, 10.465], [4.597, 8.189, 5.744], [6.177, 4.528, 7.682], [0.676, 4.201, 8.309], [3.809, 1.957, 9.855], [8.748, 3.639, 7.585], [8.982, 10.395, 5.077], [1.173, 6.531, 10.93], [6.561, 6.265, 9.876], [1.889, 9.407, 6.645], [8.011, 6.479, 7.568], [9.621, 2.367, 9.544], [7.707, 0.681, 8.832], [2.185, 4.135, 8.946], [4.516, 2.015, 8.349], [9.288, 4.052, 18.264], [9.978, 0.842, 7.293], [9.97, 1.032, 5.677], [5.452, 10.163, 7.393], [8.366, 7.775, 5.254], [2.361, 2.72, 9.711], [2.732, 6.909, 6.95], [10.021, 7.708, 14.471], [0.962, 0.732, 5.07], [3.325, 0.495, 10.398], [4.784, 2.67, 10.922], [0.357, 0.8, 13.542], [9.45, 2.54, 5.318], [2.49, 1.681, 6.807], [6.233, 7.66, 11.946], [7.912, 9.303, 5.595], [5.73, 7.633, 10.396], [6.299, 8.953, 9.548], [9.066, 6.73, 6.309], [6.151, 6.802, 13.327], [4.341, 6.862, 6.605], [4.889, 5.607, 5.7], [2.424, 10.402, 11.621], [9.337, 5.275, 5.627], [9.71, 3.85, 8.888], [3.434, 9.908, 12.78], [0.046, 7.358, 6.639], [1.961, 7.689, 14.895], [9.479, 5.085, 9.948], [7.828, 9.237, 7.229], [9.667, 9.414, 22.444], [4.21, 9.374, 20.404], [3.847, 6.012, 19.907], [0.28, 0.664, 22.165], [6.999, 7.663, 23.535], [5.847, 2.413, 23.974], [4.408, 2.412, 22.455], [3.039, 9.405, 23.917], [1.87, 2.13, 19.643], [0.595, 5.914, 23.98], [9.228, 5.92, 20.221], [5.848, 5.917, 23.974], [6.618, 5.716, 19.996], [9.949, 0.698, 18.394], [7.0, 4.164, 23.54], [3.038, 5.908, 23.928], [1.124, 4.546, 19.289], [0.281, 4.162, 22.168], [9.665, 2.414, 22.447], [2.956, 7.911, 19.782], [3.002, 0.662, 21.969], [5.528, 4.162, 22.158], [3.039, 2.404, 23.933], [6.072, 0.076, 13.945], [9.666, 5.914, 22.443], [2.35, 4.468, 14.766], [0.596, 2.411, 23.984], [6.494, 7.307, 17.986], [9.491, 2.457, 20.329], [4.968, 2.182, 16.355], [7.115, 9.338, 19.805], [3.307, 0.68, 19.895], [0.16, 9.25, 18.599], [7.603, 6.8, 14.079], [0.504, 3.973, 15.289], [5.529, 7.66, 22.149], [4.41, 5.91, 22.454], [3.005, 7.65, 21.969], [8.286, 2.417, 23.912], [7.722, 7.461, 19.844], [9.637, 5.022, 14.323], [1.133, 7.387, 19.09], [1.748, 7.659, 23.554], [1.746, 4.159, 23.56], [8.255, 4.164, 21.955], [3.649, 8.314, 17.84], [6.678, 2.28, 17.318], [8.255, 0.668, 21.955], [6.996, 0.664, 23.538], [7.345, 0.421, 17.87], [8.217, 0.559, 19.775], [8.287, 9.414, 23.905], [10.402, 5.908, 18.408], [9.049, 7.818, 18.227], [7.93, 4.096, 19.797], [3.003, 4.151, 21.976], [0.597, 9.411, 23.981], [4.412, 9.41, 22.446], [3.223, 10.06, 15.956], [1.748, 0.66, 23.556], [9.619, 9.458, 20.323], [0.283, 7.664, 22.16], [2.916, 3.964, 19.89], [5.848, 9.414, 23.968], [8.287, 5.917, 23.907], [1.867, 9.769, 19.478], [8.258, 7.661, 21.952], [7.067, 2.288, 19.49], [8.174, 9.731, 15.507], [5.526, 0.664, 22.153], [0.229, 2.601, 18.604], [4.242, 0.333, 14.291], [4.254, 2.424, 20.395], [9.357, 0.522, 13.074], [3.479, 3.511, 16.288], [0.688, 8.529, 15.084], [4.358, 5.409, 16.188], [3.414, 6.346, 14.447], [0.471, 8.842, 16.557], [5.385, 3.27, 12.713], [7.82, 0.955, 14.272], [6.688, 4.266, 17.889], [0.436, 5.513, 16.618], [5.03, 7.479, 14.292], [4.107, 9.617, 17.13], [1.44, 9.215, 11.109], [7.045, 2.489, 13.09], [5.352, 5.685, 18.15], [2.913, 5.205, 9.898], [5.474, 9.401, 16.495], [9.361, 6.405, 12.203], [1.442, 0.994, 12.348], [0.844, 9.862, 14.316], [3.914, 3.986, 18.208], [4.168, 0.293, 18.119], [4.072, 2.289, 13.916], [7.396, 9.083, 17.088]]}, "structure_after_r2SCAN": {"cell_angstrom": [10.5, 10.5, 29.0], "elements": "O O O O O Si Si O Si Si Si O Si Si O O O Si O Si Si O O Si Si Si O O O O O Si O O O O O O O O Si O O O Si O O O O O O O O Si O O O Si Si O Si Si Si O Si O Si O O O O O Hf O O O Hf O Hf O O O O O O O Hf O O O Hf Hf O O O O Hf O O O O O O Hf Hf O Hf O Hf O O Hf O O Hf Hf O O Hf O Hf O Hf O Hf O Hf O O Hf O Hf O O Hf O O O O O O O Hf Hf O O Zr P O Zr O Zr Zr O O O P O O Zr O O O O O O O O Zr", "tags": "1010110000001111001011010011000100110011101000010101110010110100101101102112222212121122122122212121111111122221112221122112111222121212212112111111111111111111111111111", "positions_angstrom": [[9.743, 7.839, 10.186], [6.463, 9.793, 5.016], [7.746, 1.853, 15.828], [7.145, 3.904, 5.397], [1.516, 2.675, 16.616], [9.35, 0.928, 8.8], [5.062, 9.721, 5.854], [4.737, 3.018, 5.94], [2.286, 0.317, 5.934], [1.471, 7.931, 7.203], [6.609, 5.971, 8.289], [3.157, 4.156, 7.67], [2.845, 6.403, 10.959], [10.08, 6.378, 10.801], [1.331, 8.215, 8.778], [3.244, 5.846, 12.423], [5.326, 6.929, 7.915], [5.747, 4.28, 6.132], [-0.008, 1.919, 14.371], [3.699, 2.698, 7.13], [0.43, 8.923, 9.921], [5.901, 5.2, 12.941], [3.79, 0.089, 5.298], [9.114, 6.374, 13.744], [8.681, 3.822, 5.965], [6.807, 9.943, 8.283], [10.183, 10.299, 9.579], [4.081, 7.449, 10.525], [4.597, 8.189, 5.744], [6.177, 4.528, 7.682], [0.676, 4.201, 8.309], [3.825, 1.977, 9.85], [8.748, 3.639, 7.585], [8.982, 10.395, 5.077], [1.182, 6.517, 11.12], [6.559, 6.274, 9.875], [1.889, 9.407, 6.645], [8.011, 6.479, 7.568], [9.629, 2.36, 9.54], [7.72, 0.671, 8.841], [2.178, 4.164, 8.926], [4.516, 2.015, 8.349], [9.418, 3.687, 18.004], [9.978, 0.842, 7.293], [9.97, 1.032, 5.677], [5.452, 10.163, 7.393], [8.366, 7.775, 5.254], [2.408, 2.801, 9.764], [2.732, 6.909, 6.95], [10.056, 7.613, 14.319], [0.962, 0.732, 5.07], [3.324, 0.522, 10.376], [4.85, 2.646, 10.894], [0.252, 0.679, 13.358], [9.45, 2.54, 5.318], [2.49, 1.681, 6.807], [6.294, 7.711, 11.936], [7.912, 9.303, 5.595], [5.745, 7.648, 10.4], [6.301, 8.958, 9.543], [9.066, 6.73, 6.309], [6.209, 6.769, 13.253], [4.341, 6.862, 6.605], [4.889, 5.607, 5.7], [2.447, 10.454, 11.622], [9.337, 5.275, 5.627], [9.715, 3.841, 8.882], [3.439, 10.068, 12.83], [0.046, 7.358, 6.639], [1.992, 7.604, 14.608], [9.516, 5.09, 9.93], [7.828, 9.237, 7.229], [9.798, 8.999, 22.211], [4.329, 8.951, 20.197], [4.007, 5.601, 19.676], [0.411, 0.249, 21.932], [7.13, 7.249, 23.302], [5.978, 1.999, 23.741], [4.539, 1.997, 22.222], [3.17, 8.99, 23.684], [2.054, 1.714, 19.289], [0.726, 5.499, 23.747], [9.329, 5.518, 20.002], [5.979, 5.502, 23.741], [6.747, 5.306, 19.745], [10.081, 0.311, 18.188], [7.13, 3.75, 23.307], [3.169, 5.494, 23.695], [1.252, 4.136, 19.099], [0.412, 3.747, 21.935], [9.795, 1.999, 22.214], [3.115, 7.5, 19.552], [3.133, 0.247, 21.736], [5.659, 3.747, 21.925], [3.17, 1.99, 23.7], [6.112, 0.012, 13.82], [9.797, 5.499, 22.21], [2.257, 4.281, 14.541], [0.726, 1.996, 23.751], [6.665, 6.889, 17.735], [9.628, 2.086, 20.085], [4.808, 1.66, 16.178], [7.218, 8.928, 19.792], [3.471, 0.27, 19.662], [0.312, 8.889, 18.391], [7.603, 6.847, 14.143], [0.446, 3.809, 15.133], [5.66, 7.245, 21.916], [4.541, 5.495, 22.221], [3.136, 7.235, 21.736], [8.417, 2.003, 23.679], [7.841, 7.09, 19.596], [9.541, 4.951, 14.316], [1.27, 7.018, 18.916], [1.878, 7.244, 23.321], [1.877, 3.744, 23.327], [8.386, 3.749, 21.722], [3.871, 7.894, 17.632], [6.518, 1.694, 17.258], [8.386, 0.253, 21.722], [7.127, 0.25, 23.305], [7.467, -0.122, 17.693], [8.336, 0.102, 19.564], [8.417, 9.0, 23.672], [10.551, 5.531, 18.272], [9.187, 7.484, 17.99], [8.049, 3.661, 19.53], [3.134, 3.737, 21.743], [0.727, 8.997, 23.748], [4.543, 8.995, 22.213], [3.372, 9.742, 15.901], [1.879, 0.245, 23.323], [9.771, 9.053, 20.105], [0.414, 7.25, 21.927], [3.071, 3.549, 19.618], [5.979, 8.999, 23.735], [8.418, 5.503, 23.674], [2.067, 9.385, 19.168], [8.388, 7.247, 21.72], [7.185, 1.813, 19.327], [8.311, 9.559, 15.209], [5.657, 0.249, 21.92], [0.348, 2.208, 18.362], [4.362, 0.362, 14.371], [4.404, 2.022, 20.146], [9.334, 0.25, 12.772], [3.49, 3.236, 15.94], [0.737, 8.433, 14.874], [4.4, 5.087, 15.915], [3.382, 6.162, 14.354], [0.571, 8.664, 16.363], [5.536, 3.26, 12.636], [7.898, 0.836, 14.069], [6.718, 3.724, 17.738], [0.584, 5.317, 16.457], [4.99, 7.276, 14.192], [4.343, 9.21, 16.953], [1.497, 9.228, 11.119], [7.184, 2.424, 12.982], [5.511, 5.271, 17.955], [2.839, 5.35, 9.76], [5.658, 8.999, 16.212], [9.234, 6.294, 12.159], [1.409, 1.042, 12.285], [0.841, 9.8, 14.179], [4.007, 3.627, 17.91], [4.58, -0.173, 18.01], [4.168, 2.388, 13.922], [7.612, 8.652, 16.673]]}, "run_times": ["melt and quench of 2 cells with the learned potential PET-MAD, 64 runs (169 atoms): 2,249 to 5,240 s each on 4 vCPUs (AMD EPYC, Intel Xeon).", "r²SCAN relaxation, 126 runs (169 atoms): 118 to 813 s each on 16 vCPUs (AMD EPYC, Intel Xeon).", "HSE06 single point, 3 runs (169 atoms): 500 to 731 s each on 16 vCPUs (AMD EPYC)."]}